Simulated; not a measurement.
{"formula": "Cs3Rb(O2)4", "space_group": "I-42m", "property": "relaxed structure and formation energy", "method": {"name": "r²SCAN+rVV10", "program": "dft"}, "notes": ["A learned potential took the relaxation's first steps, and DFT finished it. No distortion of lower symmetry was looked for, except any that an order of spins or orbitals brings, so the crystal may be unstable against one.", "The hull is built from a list of measured and predicted phases of these elements, in the same method. Most of those were relaxed by a learned potential and then loosely by DFT, which in a few left the potential's cell as it was.", "A label such as Cs1 counts that element's sites, in the structure's order.", "The formation energy is relative to bcc Cs, bcc Rb and O₂ molecules.", "Our list of phases has no other structure of this formula, so none was compared.", "Its gap is called direct or indirect in the zone of the magnetic cell, which is twice as large as the crystal's primitive cell and folds its bands.", "Where the moments lie on non-metals, the gap in r²SCAN+rVV10 can be far narrower than a hybrid functional's.", "r²SCAN+rVV10 can choose the wrong magnetic order, or give one to a crystal that really has none."], "caution": "Some of these results are doubtful; see the notes after them.", "structure": {"cell": {"a": 8.066, "c": 8.543}, "sites": [["Cs", "2a", 0, 0, 0], ["Cs", "4d", 0, 0.5, 0.25], ["Rb", "2b", 0, 0, 0.5], ["O", "8i", 0.1741, 0.1741, 0.2631], ["O", "8i", 0.2431, 0.2431, 0.3891]], "relaxed_in": "r²SCAN+rVV10", "before_relaxation": {"source": "a calculated one from the Alexandria database", "space_group": "I-42m", "cell": {"a": 8.18, "c": 9.215}, "sites": [["Cs", "2a", 0, 0, 0], ["Cs", "4d", 0, 0.5, 0.25], ["Rb", "2b", 0, 0, 0.5], ["O", "8i", 0.1663, 0.1663, 0.2602], ["O", "8i", 0.2385, 0.2385, 0.376]]}}, "values": {"formation_energy_eV_per_atom": -0.953, "energy_above_hull_meV_per_atom": 58, "cohesive_energy_eV_per_atom": 3.12, "band_gap_eV": 0.72, "gap_is_direct": true, "least_direct_gap_eV": 0.72, "density_g_per_cm3": 3.66, "volume_Å3_per_atom": 23.16, "magnetic_order": "antiferromagnetic", "kind_of_order_is_decided_in_this_method": false, "net_moment_μB_per_formula_unit": 0.0, "dimensions_of_bonding": 3, "is_polar": false, "nearest_neighbours_Å": {"O–O": 1.33, "Rb–O": 2.84, "Cs–O": 2.98}, "neighbours": {"Cs1": "8 O (4 at 3.00 and 4 at 3.08 Å) [CsO₈ triangular dodecahedron]", "Cs2": "8 O (4 at 2.98 and 4 at 3.09 Å)", "Rb": "8 O (4 at 2.84 and 4 at 2.93 Å)", "O1": "1 O at 1.33 Å, 1 Rb at 2.84 Å and 3 Cs (2 at 2.98 and 1 at 3.00 Å)", "O2": "1 O at 1.33 Å, 1 Rb at 2.93 Å and 3 Cs (1 at 3.08 and 2 at 3.09 Å)"}, "lowest_mixture_of_other_formulas": [{"formula": "CsO2", "space_group": "C2/c", "share_of_atoms": 0.75, "formation_energy_eV_per_atom": -1.017, "structure_is_from": "our own calculations"}, {"formula": "RbO2", "space_group": "Immm", "share_of_atoms": 0.25, "formation_energy_eV_per_atom": -0.992, "structure_is_by_analogy": true}], "energy_above_that_mixture_meV_per_atom": 58}, "notes_on_the_results": {"notes": ["The magnetic order is undecided, since the lowest states are too close to rank with confidence.", "The gap depends on the order: in r²SCAN+rVV10 and on the same k-points, another state, with a net moment of 2.0 μB per formula unit, has a gap that is 0.15 eV narrower."], "on_the_method": {"known_error": "On compounds with a large volume per atom in our tests, it missed measured formation enthalpies by 0.06 eV per atom and volumes by 1.7% on average. Its competing phases and elements may have used any of our builds. Put on one zero, their energies agreed within 0.13 meV per atom in nine of ten, but about one magnetic run in fifty ended in another state."}}, "run_times": {"relaxation_and_ground_state": ["The learned potential PET-MAD, first guess at the structure, which DFT may not use (12 atoms): 14 s on 4 vCPUs (Intel Xeon).", "r²SCAN+rVV10 single point, 12 runs: from 8 s (12 atoms, 45 k-points, light settings) to 37 s (12 atoms, 45 k-points, spin-polarised, light settings) on 4 vCPUs (Intel Xeon), summing to 3.9 min.", "r²SCAN+rVV10 single point, 9 runs (spin-polarised): from 9 s (24 atoms, 32 k-points, light settings) to 25 s (12 atoms, 192 k-points) on 16 vCPUs (Intel Xeon), summing to 2.1 min.", "r²SCAN+rVV10 relaxation, 3 runs (12 atoms, 4×4×4 k-mesh, spin-polarised): from 19 s (6 steps) to 40 s (8 steps) on 16 vCPUs (Intel Xeon), summing to 78 s.", "r²SCAN+rVV10 single point, 2 runs (12 atoms, spin-polarised, light settings): 25 s (45 k-points) and 40 s (4×4×4 k-mesh) on 4 vCPUs (Intel Xeon).", "r²SCAN+rVV10 single point with band energies, 2 runs (24 atoms, 96 k-points, spin-polarised): 26 s (bands at 6 k-points) and 56 s (bands at 47 k-points) on 16 vCPUs (Intel Xeon).", "Together these used 97 vCPU-minutes."]}}